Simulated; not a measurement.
{"formula": "Ca2BN2", "space_group": "I4/mmm", "property": "optical response and colour of a metal", "method": {"name": "r²SCAN", "program": "dft", "known_error": "In our tests on 21 metals, its reflectance near 633 nm missed the measured one by 4 percentage points in the median, but by 19 to 28 in copper, TiN and AuAl₂, and in an earlier test by 38 in VN."}, "notes": ["The spectrum is that of independent particles, without local fields or spin–orbit coupling. The free electrons' damping isn't calculated, but taken as 0.1 eV. The transitions between bands are smeared by 0.1 eV, and their lifetimes, which would smooth peaks and dips, are left out.", "These are the figures of the magnetic order that is given, and can change much with that order. The plasma energy and colour can be far off if the moments are false.", "The lowest plasmon is taken as the first energy at which ε₁ rises through zero with an ε₂ under 2, or under 5 if that zero is sharp. The strongest peak of energy loss can lie far higher."], "caution": "The crystal's structure or ground state is in some doubt; see the notes after the results.", "values": {"unscreened_plasma_energy_of_free_electrons_eV": 1.54, "least_unscreened_plasma_energy_over_polarisations_eV": 1.39, "polarisation_of_plasmon_and_onset": "along c", "lowest_plasmon_eV": 0.72, "interband_onset_eV": 1.09, "width_of_clear_window_above_plasmon_eV": 0.37, "reflectance_percent": {"450 nm": 12, "550 nm": 34, "633 nm": 29, "650 nm": 29}, "permittivity_at_633_nm": {"ε1": 0.57, "ε2": 3.6}, "dip_in_reflectance": {"wavelength_nm": 420, "reflectance_percent": 4}, "interband_ε2": {"0.5 eV": 0.0, "0.75 eV": 1.7, "1 eV": 4.5, "1.25 eV": 13, "1.5 eV": 7.5, "2 eV": 3.4, "3 eV": 0.65, "5 eV": 2.0}, "colour_CIELAB": {"L*": 64, "a*": -23, "b*": 27, "C*": 35}, "sunlight_absorbed_by_an_opaque_piece_percent": 71, "daylight_through_a_10_nm_film_percent": 69, "width_of_hyperbolic_range_eV": 0.19, "absorption_of_a_small_sphere_in_water_um2_per_um3": {"400 to 700 nm": 23, "700 to 1350 nm": 8.7}, "mean_interband_ε2_from_800_to_2500_nm": 5.7}, "structure": {"cell": {"a": 4.663, "c": 8.352}, "sites": [["Ca", "4d", 0, 0.5, 0.25], ["B", "2a", 0, 0, 0], ["N", "4e", 0, 0, 0.1617]], "relaxed_in": "r²SCAN", "starting_structure": "a calculated one from the Alexandria database"}, "ground_state": {"method": "r²SCAN", "program": "dft", "energy_above_hull_meV_per_atom": 102, "magnetic_order": "ferromagnetic", "kind_of_order_is_decided_in_this_method": false}, "notes_on_the_results": {"notes": ["A reflectance is a flat surface's at normal incidence, and the colour is that of its mirror reflection in daylight. They and ε are means over polarisations. The film is free-standing, and the sunlight is AM1.5G. The sphere is far smaller than the wavelength, and a value for a range is a mean over photon energy. The dip is the lowest clear local minimum from 390 to 750 nm, and its place is only rough.", "The crystal is so anisotropic that the film is calculated from the whole tensor of ε, and not from its mean. The film's value is the daylight that passes through flat grains which are much wider than the wavelength, averaged over all their orientations, for unpolarised light that falls face on. A single crystal 10 nm thick would pass 61 to 79%, depending on its orientation. A film whose grains are far smaller than its thickness would pass 68%, by Bruggeman's effective medium. We haven't tested either model of the grains against a measured film, and grains of a size between them can give a value outside both.", "The free electrons' plasma energy is 1.54 eV (1.4 across c and 1.8 along c). The plasmon is given for light polarised along c, where the crystal conducts best. With the transitions between bands, the lowest plasmon lies at 0.72 eV, where that polarisation's ε₁ rises through zero and ε₂, with the free electrons' part, is 0.84. By axis, the lowest plasmons are: 2.65 eV (a zero at 0.42 eV is too damped) across c and 0.72 eV along c.", "Up to 8 eV, the mean ε₂ of the transitions between bands has 6 peaks, of which the lowest in energy and the most prominent are 13 at 1.3 eV, 2.5 at 4.5 eV, 2.8 at 6.0 eV and 4.1 at 7.1 eV. For light polarised along c, the ε₂ of the transitions between bands first reaches 1 at 1.09 eV. It stays under 1 from the plasmon up to 1.09 eV, which is a clear window of 0.37 eV.", "At 633 nm, by axis, ε is −1.2 + 5.2i across c and 4.1 + 0.47i along c. Depending on the polarisation, it reflects 38% across c and 12% along c, a contrast of 26 points.", "Between 0.5 and 5 eV, a small sphere of it in water absorbs with its most prominent peak at 2.38 eV, where its cross-section for each volume is 56 μm² per μm³ and ε is −2.1 + 2.1i for the polarisation that absorbs most. The sphere's plasmon needs ε₁ near −3.5 and a small ε₂.", "From 0.47 eV to 0.66 eV the crystal is hyperbolic: ε₁ is negative for one polarisation and positive for another, and in both larger in size than ε₂. The loss matters least at 0.52 eV, where ε is 3.9 + 1.3i across c and −5.7 + 2.2i along c. Its lower end is set by the positive ε₁, and just beyond it ε is 1.6 + 1.9i across c. Its upper end is set by the negative ε₁, and just beyond it ε is −1.0 + 1.0i along c.", "The remaining notes are on the crystal's structure and ground state.", "The magnetic order is undecided, since no order with opposed spins was tried. DFT often gives a metal weak moments that the real one lacks, so this one's may not be real."]}, "run_times": {"this_property": ["r²SCAN single point with independent-particle optics (5 atoms, 972 k-points, 486-point k-mesh for the optics, 55 bands, k·p interpolation between the k-points, spin-polarised): 80 s on 4 vCPUs (Intel Xeon)."]}}